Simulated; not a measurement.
{"formula": "CsTlRuBr6", "space_group": "P312", "property": "band gap", "method": {"name": "HSE06, without phonons or spin–orbit coupling, but for the values that name the coupling", "program": "dft", "known_error": "In our tests on 13 compounds of Ru, Rh or Os without moments, to which it gave under 2.3 eV, HSE06's gap was always wider than the measured one, by 0.35 eV on average."}, "notes": ["The change that spin–orbit coupling makes to the gap is from HSE06 made self-consistent with it.", "In our tests on five halides of Tl or Pb, HSE06's gap with the coupling was 0.4 to 1.0 eV narrower than the measured one."], "values": {"band_gap_eV": 1.3, "gap_type": "indirect", "valence_top_at": "M", "conduction_bottom_at": "Γ", "least_direct_gap_eV": 1.42, "least_direct_gap_at": "M", "band_gap_with_spin_orbit_eV": 1.21, "least_direct_gap_with_spin_orbit_eV": 1.28}, "structure": {"cell": {"a": 6.994, "c": 7.916}, "sites": [["Cs", "1a", 0, 0, 0], ["Tl", "1d", "1/3", "2/3", 0.5], ["Ru", "1f", "2/3", "1/3", 0.5], ["Br", "6l", 0.3776, 0.0392, 0.6829]], "relaxed_in": "r²SCAN+rVV10", "starting_structure": "a calculated one from the Alexandria database"}, "ground_state": {"method": "r²SCAN+rVV10", "program": "dft", "energy_above_hull_meV_per_atom": 103, "band_gap_eV": 0.76, "band_gap_with_spin_orbit_eV": 0.73, "magnetic_order": "none"}, "run_times": {"this_property": ["HSE06 single point with band energies, 2 runs (9 atoms): 13 s (12 k-points, bands at 1 k-point) and 27 s (4×4×4 k-mesh, bands at 4 k-points) on 16 vCPUs.", "HSE06+SOC single point with band energies (9 atoms, 12 k-points, bands at 1 k-point): 83 s on 16 vCPUs (Intel Xeon).", "Together these used 33 vCPU-minutes."]}}